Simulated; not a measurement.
{"formula": "Sc4CuC2", "space_group": "Cmcm", "property": "plasma frequency and Fermi velocity", "method": {"name": "r²SCAN", "program": "The DFT code and BoltzTraP2 26.3.1", "known_error": "In our tests on 28 metals, its plasma frequencies missed the measured ones by 13% in the median and were mostly too high, most of all in the magnets Fe and FeSn, at 1.7 and 2.6 times the measured."}, "notes": ["BoltzTraP2 interpolated the bands from 599 irreducible k-points. The sums over the Fermi surface are at 300 K, without spin–orbit coupling. The plasma frequency is Drude's, unscreened. All electrons are taken to have one mean free path λ, which isn't calculated. Correlations that make electrons heavier are left out.", "These are the figures of the magnetic order that is given, and can change much with that order.", "The remaining notes are on the crystal's structure and ground state.", "r²SCAN can give a metal moments that are too large, or that the real one lacks, and can choose the wrong order."], "values": {"plasma_frequency_eV": 1.58, "rms_fermi_velocity_1e5_m_per_s": 1.79, "resistivity_times_mean_free_path_1e-16_ohm_m2": 40.2, "lowest_plasma_frequency_eV": 1.0, "highest_plasma_frequency_eV": 2.32, "resistivity_times_mean_free_path_along_best_axis_1e-16_ohm_m2": 22.4, "resistivity_times_mean_free_path_along_worst_axis_1e-16_ohm_m2": 73.8}, "structure": {"cell": {"a": 3.401, "b": 11.108, "c": 11.903}, "sites": [["Sc", "4a", 0, 0, 0], ["Sc", "4c", 0, 0.4336, 0.25], ["Sc", "8f", 0, 0.2627, 0.6034], ["Cu", "4c", 0, 0.1183, 0.25], ["C", "8f", 0, 0.3653, 0.0639]], "relaxed_in": "r²SCAN", "starting_structure": "a calculated one from the Alexandria database"}, "ground_state": {"method": "r²SCAN", "program": "dft", "energy_above_hull_meV_per_atom": 99, "magnetic_order": "antiferromagnetic"}, "notes_on_the_results": {"notes": ["The plasma frequency is 2.32 eV along a, 1.07 along c and 1.00 along b, with a root mean square of 1.58. On their own k-mesh, these sums have 0.48 states per eV and atom at the Fermi level.", "The resistivity times λ is 22.4 × 10⁻¹⁶ Ω m² along a, 60.2 along c and 73.8 along b, with a harmonic mean of 40.2."]}, "run_times": {"this_property": ["r²SCAN single point with band energies, 8 runs (28 atoms, 240 k-points, spin-polarised): from 1.7 min (bands at 300 k-points) to 3.1 min (bands at 299 k-points) on 16 vCPUs, summing to 18 min.", "BoltzTraP2, band interpolation and Boltzmann transport, 4 runs (28 atoms, 28 bands): from 5 s (40 irreducible k-points) to 9 s (599 irreducible k-points) on 4 vCPUs (AMD EPYC), summing to 27 s.", "Together these used 4.8 vCPU-hours."]}}